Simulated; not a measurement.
{"formula": "BaBr2", "space_group": "Pnma", "property": "the band gap in LAK, TASK, mTASK or HLE17, semilocal stand-ins for a hybrid", "method": {"name": "a meta-GGA made for gaps, starting from the crystal as relaxed in r²SCAN+rVV10", "program": "VASP 6.6.1", "settings": {"functional": "HLE17"}, "run_in": "HLE17", "in_general": "Each meta-GGA is self-consistent on the ground state's structure and magnetic order, without spin–orbit coupling. In our tests against measured gaps, mean errors for s–p semiconductors and wide-gap insulators were: TASK +0.1 and −0.5 eV, mTASK +0.4 and +0.5, LAK −0.2 and −2.4, HLE17 −0.3 and −1.7, and r²SCAN −0.6 and −2.5. All were low for oxides with empty d shells, and TASK averaged −0.7 in oxides and fluorides. VASP gives the levels, and our own scripts find the band edges. Any check in GPAW calls Libxc through a wrapper of our own for LAK and HLE17, and makes some of its PAW files afresh.", "caveats": ["HLE17's authors scaled its exchange and correlation empirically, partly to match semiconductors' measured band gaps, and this crystal may have been among those used."]}, "values": {"band_gap_in_HLE17_in_eV": 5.33, "excess_of_the_least_direct_gap_over_the_band_gap_in_HLE17_in_eV": 0}, "structure": {"cell": {"a": 8.232, "b": 4.932, "c": 9.921}, "sites": [["Ba", "4c", 0.2487, 0.25, 0.1199], ["Br", "4c", 0.0292, 0.25, 0.8294], ["Br", "4c", 0.1438, 0.25, 0.4312]], "relaxed_in": "r²SCAN+rVV10", "starting_structure": "a measured one from the Crystallography Open Database"}, "notes_on_the_results": {"notes": ["Band gap in HLE17, by VASP, on the structure that r²SCAN+rVV10 gave: 5.33 eV, direct, at Γ.", "Band gap in r²SCAN+rVV10 itself, by our DFT code in the ground state: 4.66 eV, direct, at Γ."]}, "run_times": {"this_calculation": ["VASP, HLE17 ground state and band-edge search (12 atoms, 24 k-points): 5.0 min on 16 vCPUs (AMD EPYC)."]}}